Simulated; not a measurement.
{"formula": "K4Ge(P2S6)2", "space_group": "C2/c", "property": "relaxed structure and ground state", "method": {"name": "MS2", "program": "VASP 6.6.1", "in_general": "The crystal is relaxed with density functional theory in VASP, a plane-wave PAW code, using MS2, a meta-GGA functional, with spin. DFT starts from a learned potential's guess (PET-MAD or PET-OMat) where that lies near the starting structure, and from the starting structure too where the guess goes far. A few collinear magnetic orders are tried wherever a moment survives, and the relaxation keeps the starting symmetry unless such an order lowers it. All this is at 0 K, for perfectly ordered crystals, without zero-point energy, spin–orbit coupling, a Hubbard U or long-range dispersion forces. VASP gives the energies, forces and stresses, and our own optimiser moves the atoms and the cell, with the stress corrected for the finite cutoff. In our tests, runs on one structure settled in states up to 0.17 eV per atom apart, and volumes were up to 8% too small."}, "values": {"volume_Å3_per_atom": 27.18, "density_g_per_cm3": 2.15, "formation_energy_eV_per_atom": -0.749, "band_gap_eV": 2.67, "least_direct_gap_eV": 2.69, "magnetic_order": "none"}, "structure": {"cell": {"a": 12.438, "b": 7.982, "c": 23.409, "beta": 100.83}, "sites": [["K", "8f", 0.1029, 0.0829, 0.1814], ["K", "8f", 0.1872, 0.4815, 0.544], ["Ge", "4e", 0, 0.5414, 0.25], ["P", "8f", 0.0977, 0.2939, 0.8738], ["P", "8f", 0.1449, 0.4367, 0.3823], ["S", "8f", 0.0387, 0.3086, 0.4175], ["S", "8f", 0.0605, 0.3236, 0.6797], ["S", "8f", 0.0798, 0.2121, 0.9503], ["S", "8f", 0.1388, 0.3779, 0.2918], ["S", "8f", 0.1922, 0.1662, 0.8296], ["S", "8f", 0.2001, 0.0787, 0.5788]], "relaxed_in": "MS2", "starting_structure": "a measured one from the Crystallography Open Database", "before_relaxation": {"space_group": "C2/c", "cell": {"a": 12.169, "b": 7.838, "c": 23.185, "beta": 100.19}, "sites": [["K", "8f", 0.0974, 0.0821, 0.1841], ["K", "8f", 0.1862, 0.4786, 0.5458], ["Ge", "4e", 0, 0.5367, 0.25], ["P", "8f", 0.0955, 0.2906, 0.874], ["P", "8f", 0.1473, 0.4357, 0.3834], ["S", "8f", 0.0406, 0.3019, 0.4192], ["S", "8f", 0.0655, 0.3275, 0.6797], ["S", "8f", 0.0764, 0.2097, 0.9511], ["S", "8f", 0.1413, 0.3722, 0.2922], ["S", "8f", 0.1899, 0.159, 0.8285], ["S", "8f", 0.1951, 0.0711, 0.5783]]}}, "measured": ["Measured at an unlisted temperature: a = 12.169 Å, b = 7.838 Å, c = 23.185 Å and β = 100.19° (Morris et al., Journal of the American Chemical Society, 2012; COD 4119038). The relaxed volume is 4.9% larger. In the measured cell, the relaxed fractional coordinates put every atom within 0.10 Å of its measured place."], "notes_on_the_results": {"notes": ["Relaxed K₄Ge(P₂S₆)₂: space group C2/c, 42 atoms in the primitive cell, 27.18 Å³ per atom, 2.15 g/cm³", "Neighbours: K1 has 8 S at 3.16 to 3.97 Å [2 more S at 4.14 to 4.19 Å]. K2 has 10 S (7 at 3.31 to 3.53 and 3 at 3.98 to 4.08 Å) [2 more S at 4.83 to 4.96 Å]. Ge has 4 S (2 at 2.21 and 2 at 2.24 Å) [GeS₄ tetrahedron, angles 105 to 122°]. P1 and P2 have 3 S at 1.96 to 2.16 Å and 1 P at 2.23 Å. S1 and S6 have 1 P at 1.97 Å and 3 K at 3.16 to 3.53 Å. S2 has 1 P at 2.14 Å, 1 Ge at 2.21 Å (P–S–Ge 95°) and 1 K at 3.29 Å. S3 and S5 have 1 P at 1.96 to 1.99 Å and 3 K (2 at 3.29 to 3.41 and 1 at 3.97 to 3.98 Å). S4 has 1 P at 2.16 Å, 1 Ge at 2.24 Å (P–S–Ge 101°) and 3 K (1 at 3.46, 1 at 3.55 and 1 at 3.96 Å). The shortest K–P distance is 3.74 Å.", "Formation energy: −0.749 eV per atom, from bcc K (space group Im-3m), Ge (space group Fd-3m), black P (space group Cmce; measured enthalpies usually start from red P or else from white P, which lies higher) and orthorhombic S₈ (space group Fddd).", "Magnetism: no moments survive from a start with parallel spins.", "Band gap (MS2): 2.67 eV, indirect, from a point near k = (0.42, 0.03, −0.58) to a point near k = (0, 0.2, 0). At their nearest, the two edges' k-points lie 0.28 Å⁻¹ apart. The least direct gap is 2.69 eV, at Γ. Here k is in the reciprocal axes of the conventional cell."]}, "run_times": {"this_calculation": ["The learned potential PET-MAD, first guess at the structure, which DFT may not use (42 atoms): 14 s on 4 vCPUs (AMD EPYC).", "VASP, MS2 single point, 2 runs (42 atoms): 12 min (9 k-points, spin-polarised, light settings) and 16 min (24 k-points) on 16 vCPUs (AMD EPYC).", "The learned potential PET-OMat, finite-difference Hessian to precondition DFT's relaxation (42 atoms): 12 s on 4 vCPUs (AMD EPYC).", "VASP, MS2 relaxation (42 atoms, 9 k-points, 4 steps): 21 min on 32 vCPUs (Intel Xeon).", "VASP, MS2 single point with band energies (42 atoms, 9 k-points, bands at 88 k-points): 97 min on 16 vCPUs (AMD EPYC).", "Together these used 45 vCPU-hours."]}}